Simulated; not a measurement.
{"formula": "Sc3NiRu2In3", "space_group": "P-62m", "property": "optical response and colour of a metal", "method": {"name": "r²SCAN", "program": "our DFT code", "known_error": "In our tests on 21 metals, its reflectance near 633 nm missed the measured one by 4 percentage points in the median, but by 19 to 28 in copper, TiN and AuAl₂, and in an earlier test by 38 in VN."}, "notes": ["The spectrum is that of independent particles, without local fields or spin–orbit coupling. The free electrons' damping isn't calculated, but taken as 0.1 eV. The transitions between bands are smeared by 0.1 eV, and their lifetimes, which would smooth peaks and dips, are left out.", "A reflectance is a flat surface's at normal incidence, and the colour is that of its mirror reflection in daylight. They and ε are means over polarisations. The film is free-standing and has that mean ε, and the sunlight is AM1.5G. The sphere is far smaller than the wavelength, and a value for a range is a mean over photon energy. The dip is the lowest clear local minimum from 390 to 750 nm, and its place is only rough.", "The lowest plasmon is taken as the first energy at which ε₁ rises through zero with an ε₂ under 2, or under 5 if that zero is sharp. The strongest peak of energy loss can lie far higher. Over 8 eV ε₁ often grazes zero, so the plasmon can be many eV wide, and another zero could have counted. Its energy hasn't been tested against measurement."], "values": {"unscreened_plasma_energy_of_free_electrons_eV": 3.42, "least_unscreened_plasma_energy_over_polarisations_eV": 2.92, "polarisation_of_plasmon_and_onset": "along c", "lowest_plasmon_eV": 13.06, "interband_onset_eV": null, "reflectance_percent": {"450 nm": 51, "550 nm": 50, "633 nm": 51, "650 nm": 51}, "permittivity_at_633_nm": {"ε1": 0.48, "ε2": 17}, "dip_in_reflectance": {"wavelength_nm": 530, "reflectance_percent": 50}, "interband_ε2": {"0.5 eV": 100, "0.75 eV": 74, "1 eV": 29, "1.25 eV": 23, "1.5 eV": 19, "2 eV": 17, "3 eV": 15, "5 eV": 7.3}, "colour_CIELAB": {"L*": 76, "a*": 1, "b*": -1, "C*": 1}, "sunlight_absorbed_by_an_opaque_piece_percent": 40, "daylight_through_a_10_nm_film_percent": 26, "width_of_hyperbolic_range_eV": 0.0, "absorption_of_a_small_sphere_in_water_um2_per_um3": {"400 to 700 nm": 15, "700 to 1350 nm": 6.1}, "mean_interband_ε2_from_800_to_2500_nm": 46}, "structure": {"cell": {"a": 7.484, "c": 3.384}, "sites": [["Sc", "3f", 0.4018, 0, 0], ["Ni", "1a", 0, 0, 0], ["Ru", "2d", "1/3", "2/3", 0.5], ["In", "3g", 0.737, 0, 0.5]], "relaxed_in": "r²SCAN", "starting_structure": "a calculated one from the Alexandria database"}, "ground_state": {"method": "r²SCAN", "program": "our DFT code", "energy_above_hull_meV_per_atom": 62, "magnetic_order": "none"}, "repeats": [{"of": "a metal's optical spectrum", "report": ["Where the record gives no value, any figure that this repeat has for it isn't a value either.", "Optical spectrum by independent particles, in VASP with r²SCAN, on the structure that r²SCAN relaxed in our DFT code, without local fields or spin–orbit coupling. It takes from our DFT code what the highest bands add to ε₁. The free electrons' damping isn't calculated, but taken as 0.1 eV. VASP smears the transitions by 0.16 eV, against 0.1 in our DFT code, so more of the lowest ones' absorption can show at 0.5 eV. VASP's usual k-meshes left some of the spectrum's values unsettled, so they are all from a denser run.", "The free electrons' plasma energy is 3.37 eV (2.9 across c and 4.1 along c). The plasmon is given for light polarised along c, where the crystal conducts best. That polarisation's ε₁ first rises through zero at 1.51 eV, but with an ε₂ of 18 that is too damped to count as a plasmon. The lowest zero that is sharp, or has little loss, is the plasmon at 13.02 eV.", "The transitions between bands give a mean ε₂ of 100 at 0.5 eV, 33 at 1 eV, 17 at 2 eV, 15 at 3 eV and 7.2 at 5 eV. For light polarised along c, their ε₂ is already over 1 at 0.3 eV, the lowest energy that is looked at, so no onset is given. A clear window, in which it stays under 1 just above the plasmon, is looked for only where the plasmon lies under 5 eV.", "At 633 nm (1.96 eV) the mean ε is 0.02 + 17i, which carries no surface plasmon at this wavelength, so that the quality −ε₁/ε₂ counts as 0, and a flat surface reflects 51%, as a mean over polarisations. By axis, ε is −0.42 + 18i across c and 0.91 + 17i along c. By axis it reflects 52% across c and 50% along c, a contrast of 3 points by the unrounded values.", "It reflects 51% at 450 nm, 50% at 550 nm and 52% at 650 nm. In daylight that is a lightness L* of 76, with a* = 1 (red is positive and green negative) and b* = 0 (yellow is positive and blue negative), for a chroma of 1.", "An opaque piece absorbs 41% of sunlight (AM1.5G), and a free film 10 nm thick, with its ε averaged over directions, would pass 26% of daylight.", "A sphere of it in water, far smaller than the wavelength, has a cross-section for absorption, in μm² for each μm³, of 15 from 400 to 700 nm and 6.0 from 700 to 1350 nm, as means over photon energy. It has no strong, clear peak between 0.5 and 5 eV, but rises to 73 by 5 eV. The sphere's plasmon needs ε₁ near −3.5 and a small ε₂.", "From 800 to 2500 nm the transitions between bands give a mean ε₂ of 46. Within that range their ε₂ is 100 at 0.5 eV, 71 at 0.75 eV, 33 at 1 eV, 24 at 1.25 eV and 20 at 1.5 eV.", "From 2.18 eV to 2.73 eV, ε₁ is negative for one polarisation and positive for another, and that is the widest of several such stretches. But to count as hyperbolic it has to be larger in size than ε₂ in both, and no such range is 0.05 eV wide. Within that stretch it comes nearest at 2.56 eV, where ε is −1.3 + 16i across c and 4.2 + 19i along c.", "These values are from the mean of the spectra on several k-meshes, whose plasma energies are 3.3, 3.3 and 3.4 eV. The scatter of the plasma energy between VASP's k-meshes moves the following too much for them to count, so they are set aside: plasmonic quality −ε₁/ε₂ at 633 nm, 0.00."]}], "notes_on_the_results": {"notes": ["The free electrons' plasma energy is 3.42 eV (2.9 across c and 4.2 along c). The plasmon is given for light polarised along c, where the crystal conducts best. That polarisation's ε₁ first rises through zero at 1.49 eV, but with an ε₂ of 17 that is too damped to count as a plasmon. The lowest zero that is sharp, or has little loss, is the plasmon at 13.06 eV.", "For light polarised along c, the ε₂ of the transitions between bands is already over 1 at 0.3 eV, the lowest energy that is looked at, so no onset is given. A clear window, in which it stays under 1 just above the plasmon, is looked for only where the plasmon lies under 5 eV.", "The absorption of a small sphere of it in water has no strong, clear peak between 0.5 and 5 eV, but rises to 72 μm² per μm³ by 5 eV. The sphere's plasmon needs ε₁ near −3.5 and a small ε₂.", "From 2.16 eV to 2.70 eV, ε₁ is negative for one polarisation and positive for another, and that is the widest of several such stretches. But to count as hyperbolic it has to be larger in size than ε₂ in both, and no such range is 0.05 eV wide. Within that stretch it comes nearest at 2.52 eV, where ε is −1.9 + 17i across c and 5.7 + 18i along c."]}, "run_times": {"this_property": ["Our DFT code, r²SCAN single point with independent-particle optics (9 atoms, 468 k-points, 141 bands, k·p interpolation between the k-points): 2.8 min on 4 vCPUs (Intel Xeon)."]}}